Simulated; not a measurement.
{"formula": "NaBaRhH6", "space_group": "F-43m", "property": "relaxed structure and formation energy", "method": {"name": "r²SCAN", "program": "dft", "known_error": "On compounds other than oxides and halides in our tests, it missed measured formation enthalpies by 0.06 eV per atom and volumes by 1.6% on average. Its competing phases and elements may have used any of our builds. Put on one zero, their energies agreed within 0.13 meV per atom in nine of ten, but about one magnetic run in fifty ended in another state."}, "notes": ["A learned potential took the relaxation's first steps, and DFT finished it. No distortion of lower symmetry was looked for, except any that an order of spins or orbitals brings, so the crystal may be unstable against one.", "The hull is built from a list of measured and predicted phases of these elements, in the same method. Most of those were relaxed by a learned potential and then loosely by DFT, which in a few left the potential's cell as it was.", "In our tests the cohesive energies of 22 transition metals missed by 0.4 eV per atom on average, and a compound carries its elements' errors in proportion.", "The formation energy leaves out zero-point energy, which matters with so much hydrogen.", "The formation energy is relative to bcc Na, bcc Ba, fcc Rh and H₂ molecules.", "Our list of phases has no other structure of this formula, so none was compared.", "The gap in r²SCAN is typically 20 to 30% too narrow, by our tests."], "structure": {"cell": {"a": 7.775}, "sites": [["Na", "4a", 0, 0, 0], ["Ba", "4b", 0.5, 0.5, 0.5], ["Rh", "4c", 0.25, 0.25, 0.25], ["H", "24g", 0.0364, 0.25, 0.25]], "relaxed_in": "r²SCAN", "before_relaxation": {"source": "a calculated one, made by putting other elements into a structure from the Materials Project or the Crystallography Open Database and relaxing it with the learned potential PET-OMat", "space_group": "F-43m", "cell": {"a": 7.827}, "sites": [["Na", "4a", 0, 0, 0], ["Ba", "4b", 0.5, 0.5, 0.5], ["Rh", "4c", 0.25, 0.25, 0.25], ["H", "24g", 0.0366, 0.25, 0.25]]}}, "values": {"formation_energy_eV_per_atom": -0.559, "energy_above_hull_meV_per_atom": 0, "cohesive_energy_eV_per_atom": 3.07, "band_gap_eV": 3.37, "gap_is_direct": false, "least_direct_gap_eV": 3.39, "density_g_per_cm3": 3.81, "volume_Å3_per_atom": 13.05, "magnetic_order": "none", "dimensions_of_bonding": 3, "is_polar": false, "nearest_neighbours_Å": {"Rh–H": 1.66, "Ba–H": 2.76, "Na–H": 2.76}, "neighbours": {"Na": "12 H at 2.76 Å [distorted NaH₁₂ cuboctahedron]", "Ba": "12 H at 2.76 Å [distorted BaH₁₂ cuboctahedron]", "Rh": "6 H at 1.66 Å [RhH₆ octahedron]", "H": "1 Rh at 1.66 Å, 2 Na at 2.76 Å and 2 Ba at 2.76 Å"}, "shortest_distances_of_other_pairs_Å": {"Na–Rh": 3.37, "Ba–Rh": 3.37, "Na–Ba": 3.89}, "lowest_mixture_of_other_formulas": [{"formula": "Ba3Rh2H12", "space_group": "P-3m1", "share_of_atoms": 0.63, "formation_energy_eV_per_atom": -0.603, "structure_is_by_analogy": true}, {"formula": "Na3RhH6", "space_group": "Pnma", "share_of_atoms": 0.37, "formation_energy_eV_per_atom": -0.415, "structure_is_from": "the Materials Project"}], "energy_above_that_mixture_meV_per_atom": -25}, "notes_on_the_results": {"notes": ["Through its 12 H, Na shares faces with 6 Ba and 4 Rh, and corners with 12 Na. Through its 12 H, Ba shares faces with 6 Na and 4 Rh, and corners with 12 Ba. Through its 6 H, Rh shares faces with 4 Na and 4 Ba.", "The relaxed crystal is itself among the listed phases, one built by analogy with a form of NaBaIrH₆.", "No moments survive from a start with parallel spins.", "The band gap is indirect, from W to X. The least direct gap lies at X."]}, "run_times": {"relaxation_and_ground_state": ["r²SCAN single point, 2 runs (9 atoms): 6 s (4×4×4 k-mesh, spin-polarised) and 7 s (7×7×7 k-mesh) on 4 vCPUs.", "r²SCAN relaxation (9 atoms, 4×4×4 k-mesh, 5 steps): 8 s on 4 vCPUs (Intel Xeon).", "r²SCAN single point with band energies, 2 runs (9 atoms, 5×5×5 k-mesh): 6 s (bands at 34 k-points) and 10 s (bands at 19 k-points) on 4 vCPUs (AMD EPYC).", "Together these used 2.5 vCPU-minutes."]}}